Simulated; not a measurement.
{"reaction": "[Zr(H₂PO₄)(OH)(H₂O)₆]²⁺ ⇌ [Zr(HPO₄)(OH)(H₂O)₄]⁺ + 2 H₂O + H⁺", "what": "Loss of a proton from Zr(IV) with 1 × phosphate, at a net charge of +2", "ligand": {"name": "phosphate", "as_a_neutral_molecule": "H₃PO₄", "SMILES_without_its_movable_protons,_and_with_its_donors_numbered": "[O-:1]P([O-:2])([O-:3])=[O:4]"}, "about": "An equilibrium in water at 25 °C and infinite dilution, of the sort that decides what wet etches, cleans and polishes dissolve and keep in solution. A complex here has one central atom, and is given in its lowest form found, with whatever number of bound waters that has. Ions and ligands are crossed to fill series, so many of these species would really precipitate, polymerise or react further, or form too slowly to be seen, and none of that is considered.", "series": ["Loss of a proton from M(IV) with 1 × phosphate, at a net charge of +2", "Loss of a proton from Zr(IV) with 1 × L, at a net charge of +2", "Loss of a proton from Zr(IV) with n × phosphate, at a net charge of +2", "Loss of a proton from Zr(IV) with 1 × phosphate, at a net charge of q"], "method": {"solvent": "There are two models of the water, both inside a continuum. The fuller one gives each solute 12 explicit outer waters, beyond any that are bound to its centre. The other has no outer waters. The continuum has no hydrogen bonds, and hydrates small or highly charged ions too weakly, so without outer waters a reaction that neutralises charge is often too favourable by many powers of ten.", "structures": "The learned potential OrbMol-v2, with a cheap continuum and corrections from DFT, searched the number of bound waters, the donors, the protons' places, the shape and the conformation. The lowest forms were then relaxed in B3LYP-D4 by PySCF, in C-PCM water with SMD's radii, with def2-SVP on H to F, def2-TZVP on heavier atoms (less the main groups' f functions), and diffuse functions on N, chalcogens and halogens. They were ranked by their free energy in ωB97M-V, the main method, less 8 kJ/mol for each bound water, which is our estimate of its gain from outer waters. The lowest was given outer waters, as were any close second and any likely form with one or two more bound waters, which may last only among outer ones. The lowest of those was then taken, by that method and the potential's vibrations, or by DFT's own where those were in doubt. It's used in every method. The model with no outer waters uses the form from which that cluster was begun, which needn't be its own lowest. Except under its clusters, a species is described below as it is with no outer waters.", "outer_waters": "The learned potential searched about 250 arrangements of the outer waters on that form, and B3LYP-D4 relaxed the whole of the likeliest cluster in which the solute keeps its protons and ligands. Its vibrations are from one-sided differences of DFT's forces, less the potential's estimate of their anharmonic error. A solute X has the chemical potential of X(H₂O)₁₂, less that of (H₂O)₁₂ at a twelfth of the liquid's concentration. One minimum so stands for the liquid's many arrangements. Bound waters may come off as it relaxes, which leaves more than 12 outer ones, and those further ones are subtracted at water's own chemical potential. The solute's conformation isn't searched again among the waters, so it may keep an inner hydrogen bond that they would really open. A free ligand, or an ion with only water's ligands, usually has the mean of two or three independent searches. Any CCSD(T) value with outer waters is ωB97M-V's, plus what CCSD(T) changes in the reaction without them, in which each proton is for this counted as H₃O⁺ less H₂O. There is none if a species has another form among the waters.", "free_energies": "All methods share the terms for nuclear motion: a rigid rotor with B3LYP-D4's unscaled harmonic vibrations, from differences of its forces, with Grimme's free-rotor entropy for modes under about 100 cm⁻¹. Small imaginary wavenumbers, which waters' nearly free turns often give, count as real. The terms include the spin's multiplicity and the symmetry number, which for a complex and its clusters is that of its donors on the nearest ideal polyhedron, halved if it's chiral and its ligand isn't. A linear complex has the whole molecule's, if that is larger. Other forms, conformers and orbital degeneracy aren't counted. Solutes are at 1 mol/L, and water is the pure liquid.", "stand_ins": "So it searched again, with a closed-shell element standing in for the centre, for the outer waters of [Zr(H₂PO₄)(OH)(H₂O)₆]²⁺, and for the outer waters of [Zr(HPO₄)(OH)(H₂O)₄]⁺. DFT relaxed both results with the real element, and the second was taken if it was clearly lower or a new form.", "energies": "Final energies are single points by PySCF, in the def2-TZVPD basis with density fitting, in SMD's continuum of water at 25 °C, with SMD18's radii for Br and I and at least 2 Å for each metal. Elements past Kr have def2's scalar-relativistic core potentials, and there is no other relativity, no spin–orbit coupling and no counterpoise correction. The second continuum is C-PCM, with 1.2 times the van der Waals radii (1.32 Å for H, and at least 2.4 Å for metals) and no surface tensions. The values in a vacuum are on the same structures. There most ions with two or more negative charges don't bind their last electrons, which only the basis holds in. ", "water": "With outer waters, a water molecule's chemical potential is the step from (H₂O)₁₂ to (H₂O)₁₃, by the means of about 16 searches of each. Without them, it's that of one molecule in the continuum, at 55.34 mol/L.", "protons": "With outer waters, the proton's chemical potential is calculated, as the step from (H₂O)₁₂ to H⁺(H₂O)₁₂. Without them it isn't calculated: its hydration free energy is −1112.5 kJ/mol, which Tissandier and colleagues derived from measurements (as given by Kelly, Cramer and Truhlar, J. Phys. Chem. B 111, 408).", "properties": "Charges, spins and Wiberg's bond orders are of ωB97M-V's orbitals in SMD, in intrinsic atomic orbitals that are built on the free atoms' Hartree–Fock orbitals. The frontier levels are that calculation's too, where the lowest empty one is often a diffuse state, and the dipole is about the centre of mass.", "tests": "Of 464 species that were searched again with twice the starts, 13 came out over 14 kJ/mol lower with outer waters, which is 2.5 powers of ten in a constant, and 13 as much higher. The largest fall was 25 kJ/mol. Of 925 searches of outer waters on ions that had several, 1 ended over 25 kJ/mol above their middle one, or the lower of two. Such a stray is left out, but wouldn't be noticed in a complex with a ligand, which nearly always has only one. In 189 reactions with no outer waters, ωB97M-V/def2-QZVPPD was 2.9 kJ/mol from the main method on average (4.2% of their free energies' mean size). In 189 reactions with no outer waters, ωB97M-V by Psi4 was 0.9 kJ/mol from the main method on average (1.3% of their free energies' mean size).", "runs": "The runs below include those on rival forms, whose warnings needn't apply to the forms that are used."}, "results": [{"model": "with 12 outer waters", "equation": "[Zr(H₂PO₄)(OH)(H₂O)₆]²⁺ ⇌ [Zr(HPO₄)(OH)(H₂O)₄]⁺ + 2 H₂O + H⁺", "known_error": "Against 183 pKa values of complexes and oxoacids that were measured, or follow from measured constants, ωB97M-V's values with 12 outer waters were 1.6 powers of ten off on average (26% of their mean size), with a mean error of −0.3. The other methods' average misses were: PBE0-D3(BJ) 2.2, r²SCAN-D4 2.6, CCSD(T) 2.1 (on 81). Between like-charged cases that differ only in the ion or the ligand, the 1548 changes were off by 55% of their measured mean size, and 90% of the 1221 of a power of ten or more had the right sign. Within one oxidation state, the 563 changes were off by 80% of their measured mean size, and 85% of the 362 of a power of ten or more had the right sign. The check of ωB97M-V, whose marks were 2 powers of ten, 50% and 85%, was missed. For the 27 with this case's charges, the mean error was −0.4, with a standard deviation of 1.6. For the 2 with this ion, the mean error was −2.1. For the 10 with this ligand, the mean error was −2.0, with a standard deviation of 2.0.", "scatter": "Independent searches of one solute's outer waters scatter by about 6 kJ/mol, which here is a standard deviation of about 1.4 in the value.", "pKa": {"ωB97M-V": -0.7, "PBE0-D3(BJ)": -5.0, "r²SCAN-D4": -3.6}, "agreement": "The 3 methods agree in sign, and span 4.3. They share the structures and the model of the water, whose errors aren't in that spread."}, {"model": "with no outer waters", "equation": "[Zr(H₂PO₄)(OH)(H₂O)₆]²⁺ ⇌ [Zr(HPO₄)(OH)(H₂O)₄]⁺ + 2 H₂O + H⁺", "known_error": "Against 184 pKa values of complexes and oxoacids that were measured, or follow from measured constants, ωB97M-V's values with no outer waters were 3.7 powers of ten off on average (61% of their mean size), with a mean error of −1.6. The other methods' average misses were: PBE0-D3(BJ) 3.7, r²SCAN-D4 3.6, LC-ωPBE-D3(BJ) 3.8, CCSD(T) 4.3 (on 98). Between like-charged cases that differ only in the ion or the ligand, the 1583 changes were off by 91% of their measured mean size, and 87% of the 1256 of a power of ten or more had the right sign. Within one oxidation state, the 564 changes were off by 118% of their measured mean size, and 85% of the 363 of a power of ten or more had the right sign. The check of ωB97M-V, whose marks were 2 powers of ten, 50% and 85%, was missed. For the 27 with this case's charges, the mean error was −3.1, with a standard deviation of 2.6. For the 2 with this ion, the mean error was −3.8. For the 10 with this ligand, the mean error was −1.8, with a standard deviation of 1.5.", "pKa": {"ωB97M-V": -6.6, "PBE0-D3(BJ)": -5.2, "r²SCAN-D4": -4.9, "LC-ωPBE-D3(BJ)": -5.6}, "agreement": "The 4 methods agree in sign, and span 1.7, or 26% of ωB97M-V's value. They share the structures and the model of the water, whose errors aren't in that spread.", "in_another_continuum": {"ωB97M-V in C-PCM": -9.7}}], "free_energy's_parts_kJ_per_mol": {"ωB97M-V energy in a vacuum": 766.5, "ωB97M-V SMD solvation": 434.7, "the protons' cited hydration": -1112.5, "B3LYP-D4 nuclear motion, with spin and symmetry": -126.1, "total with no outer waters": -37.4, "ωB97M-V change to the model with outer waters": 33.5, "total with 12 outer waters": -3.9}, "species": [{"species": "[Zr(H₂PO₄)(OH)(H₂O)₆]²⁺", "spin": "singlet", "coordination_number": 8, "shape": "dodecahedral", "bonds_to_the_centre": [{"donor": "phosphoryl O of H₂PO₄", "B3LYP-D4_lengths_Å": [2.083], "ωB97M-V_bond_orders": [0.61]}, {"donor": "OH", "B3LYP-D4_lengths_Å": [1.974], "ωB97M-V_bond_orders": [0.94]}, {"donor": "H₂O", "B3LYP-D4_lengths_Å": [2.268, 2.284, 2.313, 2.318, 2.354, 2.369], "ωB97M-V_bond_orders": [0.36, 0.35, 0.34, 0.33, 0.31, 0.3]}], "ωB97M-V_charges_e": {"Zr": 1.79, "H₂PO₄": -0.6, "H₂O, on average": 0.2, "OH": -0.4}, "the_ligands'_movable_protons_are_on": {"phosphoryl O": 2}, "most_positive_proton": {"on": "O", "ωB97M-V_charge_e": 0.446, "B3LYP-D4_bond_length_Å": 0.972}, "ωB97M-V_levels_eV": {"highest filled": -11.204, "lowest empty": 0.336}, "ωB97M-V_dipole_D": 24.41, "ωB97M-V_SMD_solvation_energy_kJ_per_mol": -1079.6, "B3LYP-D4_zero_point_energy_kJ_per_mol": 533.2, "symmetry_number": 0.5, "searched": {"relaxations by the learned potential": 440, "constitutions ranked by DFT": 48, "forms that DFT began to relax": 11}, "other_forms": [{"form": "[Zr(HPO₄)(H₂O)₆]²⁺", "spin": "singlet", "shape": "dodecahedral", "donors": {"phosphoryl O of HPO₄": 2, "H₂O": 6}, "the_ligands'_movable_protons_are_on": {"phosphoryl O": 1}, "free_energy_above_it_with_no_outer_waters_kJ_per_mol": {"ωB97M-V": -8.4, "PBE0-D3(BJ)": -9.4, "r²SCAN-D4": -6.7, "LC-ωPBE-D3(BJ)": -14.1}}, {"form": "[Zr(H₂PO₄)(OH)(H₂O)₅]²⁺", "spin": "singlet", "shape": "pentagonal bipyramidal", "donors": {"phosphoryl O of H₂PO₄": 1, "H₂O": 5, "OH": 1}, "the_ligands'_movable_protons_are_on": {"phosphoryl O": 2}, "free_energy_above_it_with_no_outer_waters_kJ_per_mol": {"ωB97M-V": 1.7, "PBE0-D3(BJ)": -3.7, "r²SCAN-D4": 4.3, "LC-ωPBE-D3(BJ)": -4.9}}], "B3LYP-D4_harmonic_wavenumbers_cm⁻¹": "43 53 80 99 118 124 139 153 163 168 174 188 202 207 213 220 229 232 237 239 253 256 275 281 289 302 311 317 339 342 357 375 382 396 402 414 439 471 486 518 533 543 547 604 628 637 647 670 697 720 773 826 886 1005 1046 1126 1249 1561 1563 1566 1570 1591 1599 3481 3530 3719 3727 3731 3738 3741 3751 3794 3796 3808 3811 3812 3818 3818", "B3LYP-D4_atoms_Å": "Zr 0.000 0.000 0.000; O 2.067 -0.158 0.203; P 3.289 -1.080 0.137; O 2.926 -2.423 0.904; O 4.576 -0.551 0.628; O 3.310 -1.456 -1.427; O 0.229 -2.349 0.204; O -0.561 -0.526 1.818; O 0.070 1.617 -1.612; O 0.686 -0.888 -2.069; O -1.805 1.421 0.314; O -1.836 -0.791 -1.071; O 0.759 1.874 1.125; H -1.909 2.205 -0.250; H 1.712 2.030 1.017; H 1.606 -1.232 -2.087; H -0.807 0.104 2.511; H -2.692 -0.491 -0.722; H 0.545 1.354 -2.418; H -0.349 -2.688 0.910; H 4.003 -2.080 -1.705; H 0.318 2.730 1.001; H 0.313 2.537 -1.415; H -1.925 -1.734 -1.289; H -2.023 1.698 1.219; H 1.984 -2.677 0.758; H 0.139 -1.517 -2.565; H 0.071 -2.907 -0.577", "forms_compared_with_outer_waters": {"about": "Each is from its own search, and as DFT left it. Their free energies are by ωB97M-V and the learned potential's vibrations, and are unsure by about 10 kJ/mol. ", "forms": [{"form": "[Zr(H₂PO₄)(OH)(H₂O)₆]²⁺", "spin": "singlet", "shape": "dodecahedral", "donors": {"phosphoryl O of H₂PO₄": 1, "H₂O": 6, "OH": 1}, "the_ligands'_movable_protons_are_on": {"phosphoryl O": 2}, "free_energy_kJ_per_mol": 0}, {"form": "[Zr(HPO₄)(H₂O)₆]²⁺", "spin": "singlet", "shape": "square antiprismatic", "donors": {"phosphoryl O of HPO₄": 2, "H₂O": 6}, "the_ligands'_movable_protons_are_on": {"phosphoryl O": 1}, "free_energy_kJ_per_mol": 26}]}, "its_clusters_with_outer_waters": [{"hydrogen_bonds_given_to_the_outer_waters": 12, "hydrogen_bonds_taken_from_them": 4, "ωB97M-V_charge_on_them_e": 0.74, "B3LYP-D4_bonds_to_the_centre_Å": {"phosphoryl O of H₂PO₄": [2.072], "OH": [2.055], "H₂O": [2.221, 2.277, 2.293, 2.299, 2.339, 2.411]}, "ωB97M-V_chemical_potential_less_that_with_no_outer_waters_kJ_per_mol": -64.9}], "the_first_cluster's_B3LYP-D4_atoms_Å": "Zr 0.000 0.000 0.000; O 1.908 -0.439 0.677; P 3.000 -1.480 0.950; O 2.324 -2.648 1.780; O 4.192 -0.922 1.645; O 3.345 -2.177 -0.431; O -0.206 -2.219 0.920; O -1.034 0.173 1.767; O 0.988 1.100 -1.761; O 0.746 -1.637 -1.496; O -1.420 1.688 -0.565; O -1.715 -0.852 -1.127; O 0.910 1.925 0.852; H -1.061 2.456 -1.075; H 1.847 1.911 1.150; H 1.670 -1.920 -1.350; H -0.999 1.046 2.185; H -2.650 -0.501 -1.031; H 1.979 1.180 -1.647; H -0.690 -2.272 1.784; H 3.975 -1.652 -1.047; H 0.402 2.602 1.366; H 0.690 2.036 -1.892; H -1.778 -1.833 -1.207; H -2.031 2.069 0.116; H 1.362 -2.717 1.534; H 0.670 -1.392 -2.453; H -0.644 -2.857 0.309; O -3.064 2.795 1.301; H -3.771 3.371 0.973; H -3.501 1.977 1.640; O -0.079 3.571 -1.918; H 0.098 4.294 -1.256; H -0.418 3.994 -2.721; O 3.653 1.818 1.331; H 3.949 0.914 1.589; H 4.218 2.443 1.809; O 3.604 1.535 -1.392; H 3.883 2.340 -1.854; H 3.694 1.731 -0.425; O -1.652 -3.584 -0.970; H -2.447 -4.080 -0.719; H -1.220 -4.113 -1.660; O -3.758 0.229 1.857; H -4.128 -0.211 2.637; H -2.784 0.047 1.860; O -1.249 -1.953 3.400; H -1.235 -1.043 3.013; H -2.187 -2.161 3.527; O -0.633 3.755 2.082; H -1.564 3.461 1.931; H -0.556 3.956 3.026; O 0.633 -0.573 -3.981; H 0.701 0.238 -3.435; H -0.252 -0.540 -4.377; O 0.257 5.395 0.028; H -0.036 4.890 0.822; H 1.178 5.638 0.207; O 4.822 -0.802 -2.015; H 5.756 -0.788 -1.757; H 4.478 0.109 -1.827; O -4.230 -0.121 -0.802; H -4.220 0.011 0.176; H -4.448 0.747 -1.175"}, {"species": "[Zr(HPO₄)(OH)(H₂O)₄]⁺", "spin": "singlet", "coordination_number": 7, "shape": "pentagonal bipyramidal", "opposite_each_other": ["H₂O and OH"], "bonds_to_the_centre": [{"donor": "phosphoryl O of HPO₄", "B3LYP-D4_lengths_Å": [2.152, 2.153], "ωB97M-V_bond_orders": [0.55, 0.56]}, {"donor": "OH", "B3LYP-D4_lengths_Å": [1.919], "ωB97M-V_bond_orders": [1.09]}, {"donor": "H₂O", "B3LYP-D4_lengths_Å": [2.252, 2.26, 2.282, 2.301], "ωB97M-V_bond_orders": [0.37, 0.36, 0.32, 0.34]}], "ωB97M-V_charges_e": {"Zr": 1.74, "HPO₄": -1.26, "OH": -0.32, "H₂O, on average": 0.21}, "the_ligands'_movable_protons_are_on": {"phosphoryl O": 1}, "most_positive_proton": {"on": "O", "ωB97M-V_charge_e": 0.448, "B3LYP-D4_bond_length_Å": 0.971}, "ωB97M-V_levels_eV": {"highest filled": -10.729, "lowest empty": 0.384}, "ωB97M-V_dipole_D": 31.35, "ωB97M-V_SMD_solvation_energy_kJ_per_mol": -583.4, "B3LYP-D4_zero_point_energy_kJ_per_mol": 362.7, "symmetry_number": 1, "searched": {"relaxations by the learned potential": 220, "constitutions ranked by DFT": 28, "forms that DFT began to relax": 9}, "other_forms": [{"form": "[Zr(H₂PO₄)(OH)₂(H₂O)₄]⁺", "spin": "singlet", "shape": "pentagonal bipyramidal", "donors": {"phosphoryl O of H₂PO₄": 1, "H₂O": 4, "OH": 2}, "the_ligands'_movable_protons_are_on": {"phosphoryl O": 2}, "free_energy_above_it_with_no_outer_waters_kJ_per_mol": {"ωB97M-V": 14.1, "PBE0-D3(BJ)": 12.3, "r²SCAN-D4": 8.3, "LC-ωPBE-D3(BJ)": 17.8}}, {"form": "[Zr(HPO₄)(OH)(H₂O)₅]⁺", "spin": "singlet", "shape": "dodecahedral", "donors": {"phosphoryl O of HPO₄": 2, "H₂O": 5, "OH": 1}, "the_ligands'_movable_protons_are_on": {"phosphoryl O": 1}, "free_energy_above_it_with_no_outer_waters_kJ_per_mol": {"ωB97M-V": 18.0, "PBE0-D3(BJ)": 23.8, "r²SCAN-D4": 15.9, "LC-ωPBE-D3(BJ)": 24.1}}, {"form": "[Zr(H₂PO₄)(OH)₂(H₂O)₃]⁺", "spin": "singlet", "shape": "octahedral", "donors": {"phosphoryl O of H₂PO₄": 1, "H₂O": 3, "OH": 2}, "the_ligands'_movable_protons_are_on": {"phosphoryl O": 2}, "free_energy_above_it_with_no_outer_waters_kJ_per_mol": {"ωB97M-V": 13.2, "PBE0-D3(BJ)": 7.3, "r²SCAN-D4": 11.2, "LC-ωPBE-D3(BJ)": 12.9}}], "B3LYP-D4_harmonic_wavenumbers_cm⁻¹": "48 57 95 99 107 134 137 149 158 163 166 177 202 226 234 252 256 260 269 281 286 292 307 313 336 361 374 389 397 448 491 509 544 571 593 610 628 676 842 930 955 1023 1225 1541 1562 1564 1568 3734 3736 3738 3740 3742 3810 3819 3821 3821 3873", "B3LYP-D4_atoms_Å": "Zr 0.000 0.000 0.000; O -1.919 -0.909 0.348; P -1.773 -1.140 1.886; O -0.352 -0.514 2.061; O -1.660 -2.718 2.145; O -2.856 -0.632 2.760; O -0.447 1.865 0.030; O -0.970 -0.370 -2.008; O 1.957 0.208 1.095; O 0.843 -2.086 -0.382; O 1.610 0.549 -1.549; H -0.510 2.810 -0.152; H 2.806 0.225 0.623; H 1.412 1.281 -2.157; H 0.601 -2.585 -1.180; H -1.717 -0.991 -2.033; H 1.766 -2.306 -0.177; H 2.087 -0.274 1.929; H -0.971 -3.157 1.615; H -0.451 -0.505 -2.818; H 1.992 -0.163 -2.089", "forms_compared_with_outer_waters": {"about": "Each is from its own search, and as DFT left it. Their free energies are by ωB97M-V and the learned potential's vibrations, and are unsure by about 10 kJ/mol. ", "forms": [{"form": "[Zr(HPO₄)(OH)(H₂O)₄]⁺", "spin": "singlet", "shape": "pentagonal bipyramidal", "donors": {"phosphoryl O of HPO₄": 2, "OH": 1, "H₂O": 4}, "the_ligands'_movable_protons_are_on": {"phosphoryl O": 1}, "free_energy_kJ_per_mol": 0}, {"form": "[Zr(H₂PO₄)(OH)₂(H₂O)₅]⁺", "spin": "singlet", "shape": "square antiprismatic", "donors": {"phosphoryl O of H₂PO₄": 1, "H₂O": 5, "OH": 2}, "the_ligands'_movable_protons_are_on": {"phosphoryl O": 2}, "free_energy_kJ_per_mol": 13}, {"form": "[Zr(H₂PO₄)(OH)₂(H₂O)₄]⁺", "spin": "singlet", "shape": "capped trigonal prismatic", "donors": {"phosphoryl O of H₂PO₄": 1, "H₂O": 4, "OH": 2}, "the_ligands'_movable_protons_are_on": {"phosphoryl O": 2}, "free_energy_kJ_per_mol": 15}]}, "its_clusters_with_outer_waters": [{"hydrogen_bonds_given_to_the_outer_waters": 8, "hydrogen_bonds_taken_from_them": 7, "ωB97M-V_charge_on_them_e": 0.42, "B3LYP-D4_bonds_to_the_centre_Å": {"phosphoryl O of HPO₄": [2.165, 2.176], "OH": [2.022], "H₂O": [2.185, 2.231, 2.241, 2.275]}, "ωB97M-V_chemical_potential_less_that_with_no_outer_waters_kJ_per_mol": -56.6}], "the_first_cluster's_B3LYP-D4_atoms_Å": "Zr 0.000 0.000 0.000; O -2.128 -0.450 0.031; P -2.224 -1.019 1.487; O -0.702 -0.907 1.836; O -2.626 -2.541 1.447; O -3.150 -0.285 2.395; O -0.381 1.964 0.294; O -0.594 -0.124 -2.100; O 1.634 0.179 1.573; O 0.913 -1.989 -0.481; O 1.842 0.731 -1.025; H 0.339 2.574 0.514; H 2.368 0.748 1.289; H 1.811 1.350 -1.802; H 1.269 -2.120 -1.403; H -1.445 -0.573 -2.354; H 1.656 -2.246 0.149; H 1.304 0.551 2.456; H -1.896 -3.162 1.085; H 0.006 -0.107 -2.895; H 2.638 0.132 -1.109; O 0.672 1.173 3.797; H -0.207 1.544 3.517; H 1.176 1.930 4.132; O 1.111 -4.194 2.647; H 1.345 -4.981 3.161; H 0.768 -3.526 3.298; O 2.074 -2.211 -2.886; H 2.072 -3.024 -3.412; H 1.758 -1.489 -3.478; O 1.055 -0.023 -4.200; H 1.342 0.905 -4.022; H 0.637 -0.024 -5.074; O -1.700 2.121 2.797; H -1.333 2.154 1.886; H -2.299 1.342 2.771; O 2.775 -2.445 1.311; H 2.323 -3.139 1.848; H 2.534 -1.597 1.733; O -0.850 3.198 -2.170; H -0.786 2.783 -1.277; H -0.996 4.141 -2.001; O 1.554 2.395 -3.110; H 2.184 3.114 -3.268; H 0.694 2.816 -2.838; O -0.721 -4.048 0.563; H -0.215 -3.400 0.028; H -0.120 -4.221 1.327; O -2.985 -1.286 -2.388; H -2.938 -2.247 -2.507; H -2.947 -1.144 -1.415; O 3.896 -0.986 -1.195; H 3.442 -1.548 -1.862; H 3.824 -1.495 -0.369; O 0.124 -2.154 4.110; H -0.146 -1.623 3.322; H 0.788 -1.613 4.562"}], "run_times": ["a search by a learned potential (OrbMol-v2, with a cheap continuum), with single points and forces by B3LYP-D4 in C-PCM water in PySCF, 3 runs (27 to 31 atoms): 511 to 676 s each on 16 vCPUs (AMD EPYC, Intel Xeon).", "relaxation of the likeliest forms by B3LYP-D4 in C-PCM water, in PySCF, 3 runs (27 to 28 atoms): 670 to 1,203 s each on 16 vCPUs (AMD EPYC, Intel Xeon).", "a search by a learned potential (OrbMol-v2, with a cheap continuum), with single points by B3LYP-D4 in C-PCM water in PySCF (3 atoms): 18 s on 8 vCPUs (AMD EPYC).", "relaxation of the likeliest forms by B3LYP-D4 in C-PCM water, in PySCF (3 atoms): 17 s on 4 vCPUs (AMD EPYC).", "vibrations by B3LYP-D4 in C-PCM water, in PySCF (3 atoms): 5 s on 4 vCPUs (AMD EPYC).", "def2-TZVPD single points in PySCF, in four functionals in SMD water, and in ωB97M-V also in C-PCM and a vacuum, 8 runs (3 to 25 atoms): 11 to 1,161 s each on 4 vCPUs (AMD EPYC, Intel Xeon).", "def2-TZVPD single points in PySCF, in four functionals in SMD water, and in ωB97M-V also in C-PCM and a vacuum, 2 runs (28 atoms): 646 to 665 s each on 8 vCPUs (AMD EPYC).", "vibrations by B3LYP-D4 in C-PCM water, in PySCF, 7 runs (21 to 28 atoms): 718 to 1,244 s each on 16 vCPUs (AMD EPYC, Intel Xeon).", "a search of outer waters by a learned potential (OrbMol-v2, with a cheap continuum), 5 runs (57 to 64 atoms): 822 to 1,704 s each on 32 vCPUs (AMD EPYC, Intel Xeon).", "relaxation with outer waters by B3LYP-D4 in C-PCM water, in PySCF, 8 runs (60 to 64 atoms): 708 to 1,204 s each on 32 vCPUs (AMD EPYC, Intel Xeon).", "a search of outer waters by a learned potential (OrbMol-v2, with a cheap continuum), with a closed-shell stand-in for the centre, 5 runs (57 to 64 atoms): 1,711 to 2,381 s each on 32 vCPUs (AMD EPYC).", "def2-TZVPD single points in PySCF, in three functionals in SMD water, 5 runs (57 to 64 atoms): 987 to 1,322 s each on 32 vCPUs (AMD EPYC, Intel Xeon).", "vibrations with outer waters by B3LYP-D4 in C-PCM water, in PySCF, 7 runs (57 to 64 atoms): 1,616 to 8,455 s each on 32 vCPUs (AMD EPYC).", "a search for forms with more bound waters by a learned potential (OrbMol-v2, with a cheap continuum), with single points by B3LYP-D4 in C-PCM water in PySCF (27 atoms): 72 s on 8 vCPUs (Intel Xeon).", "relaxation with outer waters by B3LYP-D4 in C-PCM water, in PySCF, 2 runs (57 atoms): 1,138 to 1,344 s each on 16 vCPUs (AMD EPYC)."]}